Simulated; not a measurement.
{"formula": "CrB2", "space_group": "P6/mmm", "property": "relaxed structure and ground state", "method": {"name": "PBE", "program": "dft", "in_general": "The crystal is relaxed with density functional theory in a plane-wave PAW code, using PBE, a GGA functional, with spin. DFT starts from a learned potential's guess (PET-MAD or PET-OMat) where that lies near the starting structure, and from the starting structure too where the guess goes far. A few collinear magnetic orders are tried wherever a moment survives, and the relaxation keeps the starting symmetry unless such an order lowers it. All this is at 0 K, for perfectly ordered crystals, without zero-point energy, spin–orbit coupling, a Hubbard U or long-range dispersion forces."}, "caution": "Some of these results are doubtful; see the notes after them.", "values": {"volume_Å3_per_atom": 7.68, "density_g_per_cm3": 5.3, "formation_energy_eV_per_atom": -0.355, "band_gap_eV": 0.0, "magnetic_order": "antiferromagnetic", "net_spin_moment_μB_per_formula_unit": 0.0, "largest_atomic_spin_moment_μB": 1.19}, "structure": {"cell": {"a": 2.956, "c": 3.047}, "sites": [["Cr", "1a", 0, 0, 0], ["B", "2d", "1/3", "2/3", 0.5]], "relaxed_in": "PBE", "starting_structure": "a measured one from the Crystallography Open Database", "before_relaxation": {"space_group": "P6/mmm", "cell": {"a": 2.97, "c": 3.07}, "sites": [["Cr", "1a", 0, 0, 0], ["B", "2d", "1/3", "2/3", 0.5]]}}, "measured": ["Measured at an unlisted temperature: a = 2.970 Å and c = 3.070 Å (Post et al., Acta Metallurgica, 1954; COD 1510641). The relaxed volume is 1.7% smaller."], "notes_on_the_results": {"notes": ["Relaxed CrB₂: space group P6/mmm, 3 atoms in the primitive cell, 7.68 Å³ per atom, 5.30 g/cm³", "Neighbours: Cr has 12 B at 2.29 Å and 8 Cr (6 at 2.96 and 2 at 3.05 Å). B has 3 B at 1.71 Å and 6 Cr at 2.29 Å.", "Formation energy: −0.355 eV per atom, from antiferromagnetic bcc Cr (space group Im-3m) and α-rhombohedral B (space group R-3m).", "Magnetism: antiferromagnetic, with no net moment. Spins are opposed in 2/3 of the Cr–Cr pairs at 2.96 Å and in none at 3.05 Å. The spins form (110) layers 1.5 Å apart, two up and two down. The moments within atomic spheres, whose radii are about 0.4 of each atom's shortest bond and so grow with it, are Cr ±1.19 μB.", "This is the lowest state found from 13 collinear starts. On the structure relaxed from parallel spins, rougher runs with fewer k-points give the states these energies in meV per Cr, by the share of Cr–Cr pairs that are opposed: this order (2/3 at 2.96 Å, none at 3.03 Å and 1/3 at 5.13 Å), −44; 2/3 at 2.96 Å, none at 3.03 Å and 2/3 at 5.13 Å, −41; 1/3 at 2.96 Å, all at 3.03 Å and 2/3 at 5.13 Å, −1.4; parallel, 0. With each relaxed and with the full k-points, this state lies 45 meV per Cr below parallel spins. The list leaves out further states, from +6.0 up.", "By our own fit to the orders' energies, the couplings compete. So a non-collinear order, which this search leaves out, is likely to be lower.", "Band gap (PBE): none, so it is a metal. The density of states at the Fermi level, averaged over about 0.1 eV, is 0.47 per eV per atom."]}, "run_times": {"this_calculation": ["PBE single point, 18 runs: from 2 s (3 atoms, 8×8×8 k-mesh, spin-polarised) to 26 s (12 atoms, 432 k-points, spin-polarised, light settings) on 4 vCPUs (AMD EPYC), summing to 1.9 min.", "PBE single point, 2 runs (spin-polarised): 12 s (6 atoms, 6,336 k-points) and 54 s (12 atoms, 3,168 k-points) on 16 vCPUs (AMD EPYC).", "PBE relaxation, 4 runs (spin-polarised): from 20 s (3 atoms, 12×12×12 k-mesh, 8 steps) to 28 s (6 atoms, 1,014 k-points, 5 steps) on 4 vCPUs (AMD EPYC), summing to 94 s.", "PBE relaxation, 5 runs (spin-polarised): from 14 s (3 atoms, 22×22×22 k-mesh, 4 steps) to 49 s (6 atoms, 6,336 k-points, 4 steps) on 16 vCPUs, summing to 2.2 min.", "PBE single point with band energies (12 atoms, 3,168 k-points, bands at 390 k-points, spin-polarised): 45 s on 16 vCPUs (AMD EPYC).", "Together these used 78 vCPU-minutes."]}}